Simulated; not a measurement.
{"formula": "Be2Si2As3P", "space_group": "C2", "property": "second-order optical susceptibility", "method": {"name": "r²SCAN perturbation theory to third order, for the electrons at low frequency with the ions held", "program": "The DFT code, with our own scripts for the figures over directions", "known_error": "In our tests on CdTe, ZnGeP₂, GaAs and ZnO, whose gaps in r²SCAN are under 1.5 eV, the largest entries were 1.2, 1.2, 1.35 and 3.2 times those measured with infrared light (ZnO's by Zu et al., arXiv:2304.14532), and a smaller entry was far rougher."}, "notes": ["The response has local fields but no excitons, and keeps r²SCAN's own gap, which is about 1.3 eV on its k-mesh, though a mesh can miss the band edges.", "d is half of χ⁽²⁾, in Voigt's notation with x along a, y along b and z normal to both. Symmetry, and Kleinman's at low frequency, gives the entries that aren't listed, and all change sign in the inverted crystal.", "A powder's d is Kurtz and Perry's root mean square over orientations, which ignores phase matching. The largest d is a size, without its sign.", "The remaining notes are on the crystal's structure and ground state.", "The gap in r²SCAN is typically 20 to 30% too narrow, by our tests."], "values": {"powder_d_pm_per_V": 21.4, "largest_d_with_pump_and_harmonic_polarised_alike_pm_per_V": 32.1, "light_polarised_for_that_d": "at θ = 73° from z and φ = 142° from x", "d_pm_per_V": {"d16": 20.7, "d14": -17.0, "d23": -16.2, "d22": 2.78}, "refractive_indices_for_light_polarised": {"at θ = 7° from z and φ = 0° from x": 3.053, "along b": 3.06, "at θ = 83° from z and φ = 180° from x": 3.091}, "miller_ratio_pm_per_V": 0.036}, "structure": {"cell": {"a": 11.766, "b": 5.283, "c": 5.275, "beta": 116.52}, "sites": [["Be", "4c", 0.1219, 0, 0.8638], ["Si", "4c", 0.1232, 0.5138, 0.379], ["As", "2a", 0, 0.2419, 0], ["As", "4c", 0.25, 0.2577, 0.7682], ["P", "2b", 0, 0.7697, 0.5]], "relaxed_in": "r²SCAN", "starting_structure": "a calculated one from the Open Quantum Materials Database"}, "ground_state": {"method": "r²SCAN", "program": "dft", "energy_above_hull_meV_per_atom": 4, "magnetic_order": "none"}, "notes_on_the_results": {"notes": ["Miller's ratio is the powder's d over the cube of the mean linear susceptibility. The run bounds its own numerical error at 0.01 pm/V in an entry of d."]}, "run_times": {"this_property": ["r²SCAN DFPT Raman tensors and χ⁽²⁾ with their ground state (8 atoms, 5×5×5 k-mesh, 10×10×10 k-mesh for the density and further k-points of its own for the field's response): 6.0 min on 16 vCPUs (AMD EPYC)."]}}